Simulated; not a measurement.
{"material": "amorphous SiO₂/largely crystalline HfO₂ with an oxide layer of 75% Ti and 25% Li", "family": "dipole layers between amorphous silica and largely crystalline hafnia", "design": {"dopant": "Li", "codopant": "Ti", "share": 75}, "added_cations_1e14_per_cm2": {"Li": 1.81, "Ti": 5.44}, "method": "Learned potentials made this structure. NEP89 quenched the two films, and PET-MAD relaxed them, and then, with every mass set to 25 u, melted the middle of the stack at 5000 K, held it at 3200 K for 4.5 ps, cooled it to 1400 K in 9 ps and then to 100 K, and relaxed it. r²SCAN at 500 eV (PAW, Γ point, dipole correction) then relaxed it for up to 12 steps, towards 0.12 eV/Å. Atoms tagged 0 stayed where the potentials put them, and those tagged 2 moved as one body. The undoped stacks' and crystalline oxides' values were calculated beforehand in the DFT code, with the same PAW files. A threshold shift is the vacuum step of a blank, which is the same stack with a layer of HfO₂, less this stack's.", "check_against_measurements": "This method missed its check: for six elements, differences between mean shifts were 0.32 V off, where 0.25 was allowed and predicting no change gives 0.44. That supports a large change's direction, and not its size. The other quantities are unchecked. No measured shift was compared for Li. Measured with Ti alone, in other stacks: about +0.25 V for 1 nm of its oxide (Maeng et al., Applied Physics Letters 96, 082905, 2010).", "limits": "There is no silicon channel, gate metal or fixed charge, and the layer was put at the interface by hand. The potentials have no explicit long-range electrostatics. PET-MAD's energies favour large dipoles more than r²SCAN's do, so it probably exaggerates differences between layers. The slab's free faces can set its gap. The melt's height is fixed by an assumed volume for each oxide, which the added thickness mostly repeats.", "note": "This is one small glass. Its step scatters from glass to glass by 0.6 to 1.2 V, depending on the layer, so only the mean of many is a prediction. A state's shares are as the DFT code divides it among the atoms, and another division would give other shares.", "zero_of_the_shifts": "The blank only adds HfO₂ to HfO₂, which should shift nothing, yet its vacuum step lies 0.26 ± 0.05 V from that of the stack with no layer, for an unknown cause. So the zero of these shifts is unsure by about that much, and those from the blank were mostly more negative than the measured ones.", "threshold_shift_of_all_cells_V": {"mean": -0.454, "standard_error": 0.077, "cells": 128, "mean_from_the_stack_with_no_layer": -0.189}, "r2SCAN": {"vacuum_step_hafnia_less_silica_eV": -0.647, "slab_gap_eV": 2.869, "highest_filled_state_shares": {"O": 0.95, "Si": 0.0, "Hf": 0.05, "Li": 0.0, "Ti": 0.0}, "lowest_empty_state_shares": {"O": 0.21, "Si": 0.0, "Hf": 0.03, "Li": 0.0, "Ti": 0.76}, "threshold_shift_V": -0.321, "largest_force_left_eV_per_angstrom": 1.573, "dopants": {"Li": {"effective_coordination_number": 2.68, "oxygen_bond_angstrom": 1.995, "share_of_its_oxygens_on_Si": 0.17, "share_of_its_oxygens_on_Hf": 0.83}, "Ti": {"effective_coordination_number": 4.29, "oxygen_bond_angstrom": 1.863, "share_of_its_oxygens_on_Si": 0.56, "share_of_its_oxygens_on_Hf": 0.48}}, "Si_O_Si_bridges": 38, "oxygens_on_one_Si": 20, "O_O_bonds": 0}, "structure_from_the_learned_potentials": {"cell_angstrom": [10.5, 10.5, 29.0], "elements": "O O O Si O O Si O O Si Si Si O O Si Si O Si O Si O Si Si Si O O Si O Si O O O Si Si O O Si O O Si O O Si O O O O O O O O O O Si O Si Si O O Si O O O O O O O O Si O O O O Hf Hf O O O O O O O O Hf Hf O O Hf O O O Hf O O O O Hf Hf O O O O Hf O Hf O O O Hf O Hf Hf O O O O O Hf Hf Hf O O O Hf Hf O O Hf O Hf O O O Hf O Hf O O O O Hf O Hf O O O Li Ti Ti O O O Ti Li O Ti O O O O O Ti Ti O O", "tags": "011011110011110001000010000011011101011110111101000011001110011110001010212112212221211212111111112222111222212212111221122122111222221121122211111111111111111111111", "positions_angstrom": [[9.99, 1.163, 5.605], [6.714, 1.384, 10.994], [5.153, 1.028, 12.972], [6.334, 0.602, 7.395], [10.053, 8.333, 9.577], [3.425, 6.055, 14.954], [8.051, 3.366, 15.681], [10.47, 9.582, 11.716], [8.33, 4.993, 8.098], [7.31, 4.896, 9.362], [10.491, 1.832, 9.524], [4.644, 8.777, 10.203], [8.022, 9.559, 10.987], [0.206, 3.102, 10.467], [10.016, 8.405, 7.986], [2.273, 7.023, 7.215], [2.165, 5.665, 6.317], [7.862, 6.495, 14.748], [5.89, 4.426, 8.681], [10.462, 2.546, 6.394], [2.137, 4.033, 8.387], [7.879, 7.685, 6.172], [3.78, 4.023, 11.709], [8.198, 4.75, 6.481], [9.816, 9.944, 7.485], [5.176, 10.099, 6.843], [4.969, 8.501, 7.065], [7.59, 0.715, 6.377], [5.421, 7.157, 17.322], [6.981, 6.25, 10.154], [8.616, 7.689, 7.61], [5.035, 5.066, 11.838], [9.942, 4.484, 10.732], [9.413, 8.64, 11.017], [2.608, 6.528, 8.74], [0.697, 5.441, 14.689], [9.007, 10.452, 6.16], [4.284, 2.585, 11.07], [2.718, 4.792, 10.773], [7.696, 0.432, 10.139], [0.236, 1.406, 12.622], [3.49, 7.952, 6.621], [2.624, 8.588, 12.282], [9.228, 7.374, 11.965], [9.054, 1.191, 9.85], [6.463, 2.813, 15.612], [8.546, 9.016, 5.408], [8.353, 4.18, 10.421], [6.987, 0.029, 8.76], [0.841, 7.789, 7.265], [8.214, 6.169, 5.638], [1.482, 3.083, 6.034], [3.191, 8.287, 10.782], [5.119, 1.216, 11.361], [6.249, 7.796, 6.327], [5.566, 3.624, 7.283], [1.926, 5.231, 9.459], [3.661, 8.468, 13.531], [1.128, 0.816, 10.099], [2.477, 4.132, 6.802], [10.492, 2.224, 7.977], [8.023, 4.966, 15.372], [5.627, 8.117, 11.331], [4.675, 10.416, 10.451], [1.456, 7.486, 12.643], [5.664, 2.043, 7.595], [4.088, 3.887, 6.654], [4.992, 8.235, 8.654], [0.954, 0.33, 11.649], [6.736, 4.058, 6.234], [0.343, 5.508, 9.793], [9.41, 3.754, 6.051], [3.612, 0.368, 21.578], [7.1, 0.378, 19.241], [2.2, 5.624, 22.063], [2.076, 5.467, 19.959], [5.177, 0.616, 18.962], [8.821, 2.126, 23.542], [8.823, 9.122, 23.544], [1.571, 1.533, 14.782], [1.085, 0.375, 21.778], [6.336, 3.876, 21.778], [0.763, 9.126, 23.589], [0.848, 9.35, 17.603], [10.117, 0.374, 23.17], [2.331, 2.088, 19.913], [1.235, 7.447, 18.254], [2.201, 9.124, 22.063], [6.802, 7.679, 17.971], [8.822, 5.626, 23.545], [6.819, 10.428, 14.917], [8.397, 4.036, 19.177], [10.33, 0.203, 16.277], [4.242, 0.598, 15.665], [10.301, 3.213, 19.145], [9.194, 10.092, 14.152], [2.4, 4.428, 14.88], [5.194, 3.903, 17.116], [8.864, 7.369, 21.585], [3.571, 9.122, 23.536], [8.865, 0.37, 21.587], [0.762, 2.125, 23.591], [2.8, 7.23, 19.495], [8.004, 0.33, 17.49], [0.234, 6.414, 16.593], [6.337, 0.377, 21.777], [3.611, 3.872, 21.58], [1.083, 3.874, 21.775], [4.864, 7.374, 23.164], [7.63, 5.738, 19.967], [7.452, 9.126, 22.07], [2.199, 2.126, 22.062], [2.553, 0.014, 17.538], [6.01, 2.125, 23.591], [9.497, 8.28, 17.303], [9.441, 7.016, 14.697], [0.009, 0.035, 18.92], [4.864, 0.374, 23.163], [10.117, 3.874, 23.169], [8.376, 9.485, 15.922], [2.448, 9.184, 19.902], [1.086, 7.374, 21.777], [6.338, 7.376, 21.779], [1.787, 3.797, 18.756], [4.864, 3.874, 23.164], [6.011, 5.624, 23.592], [7.275, 7.791, 15.496], [3.293, 0.456, 19.421], [8.637, 3.132, 17.184], [7.451, 2.126, 22.069], [3.569, 2.123, 23.533], [3.571, 5.626, 23.534], [0.764, 5.623, 23.589], [10.116, 7.374, 23.169], [1.322, 2.29, 17.325], [8.369, 7.365, 19.058], [3.613, 7.37, 21.578], [4.447, 6.914, 18.611], [7.668, 9.116, 19.946], [8.862, 3.873, 21.587], [7.452, 5.625, 22.071], [6.011, 9.127, 23.591], [9.979, 1.6, 17.878], [1.56, 4.966, 17.04], [7.113, 6.331, 13.328], [6.474, 3.81, 18.552], [7.556, 9.896, 13.067], [10.486, 6.508, 13.123], [6.193, 6.448, 11.763], [1.528, 8.075, 15.843], [3.794, 3.782, 18.479], [5.568, 5.725, 16.591], [5.608, 1.17, 14.739], [4.939, 3.902, 20.042], [3.582, 3.1, 15.925], [3.262, 7.814, 15.182], [4.566, 8.188, 16.39], [10.163, 4.938, 12.269], [9.029, 2.463, 14.745], [2.297, 10.198, 12.279], [3.059, 3.817, 13.135], [10.223, 1.104, 14.344], [2.64, 1.453, 16.157], [9.361, 5.768, 18.054], [7.821, 2.093, 19.882]]}, "structure_after_r2SCAN": {"cell_angstrom": [10.5, 10.5, 29.0], "elements": "O O O Si O O Si O O Si Si Si O O Si Si O Si O Si O Si Si Si O O Si O Si O O O Si Si O O Si O O Si O O Si O O O O O O O O O O Si O Si Si O O Si O O O O O O O O Si O O O O Hf Hf O O O O O O O O Hf Hf O O Hf O O O Hf O O O O Hf Hf O O O O Hf O Hf O O O Hf O Hf Hf O O O O O Hf Hf Hf O O O Hf Hf O O Hf O Hf O O O Hf O Hf O O O O Hf O Hf O O O Li Ti Ti O O O Ti Li O Ti O O O O O Ti Ti O O", "tags": "011011110011110001000010000011011101011110111101000011001110011110001010212112212221211212111111112222111222212212111221122122111222221121122211111111111111111111111", "positions_angstrom": [[9.99, 1.163, 5.605], [6.701, 1.528, 10.862], [5.525, 0.916, 12.975], [6.334, 0.602, 7.395], [10.036, 8.445, 9.593], [3.572, 5.875, 15.483], [7.892, 3.543, 15.589], [10.286, 9.642, 11.867], [8.33, 4.993, 8.098], [7.31, 4.896, 9.362], [10.506, 1.811, 9.534], [4.665, 8.815, 10.181], [7.938, 9.63, 10.97], [0.214, 3.086, 10.473], [10.016, 8.405, 7.986], [2.273, 7.023, 7.215], [2.165, 5.665, 6.317], [7.795, 6.598, 14.593], [5.89, 4.426, 8.681], [10.462, 2.546, 6.394], [2.137, 4.033, 8.387], [7.879, 7.685, 6.172], [3.8, 4.069, 11.73], [8.198, 4.75, 6.481], [9.816, 9.944, 7.485], [5.176, 10.099, 6.843], [4.969, 8.501, 7.065], [7.59, 0.715, 6.377], [5.556, 7.702, 17.199], [7.019, 6.308, 10.057], [8.616, 7.689, 7.61], [5.089, 5.056, 11.663], [9.931, 4.464, 10.715], [9.312, 8.705, 11.024], [2.608, 6.528, 8.74], [0.882, 5.78, 14.496], [9.007, 10.452, 6.16], [4.242, 2.546, 11.244], [2.692, 4.758, 10.783], [7.682, 0.49, 10.119], [0.366, 1.39, 12.762], [3.49, 7.952, 6.621], [2.596, 8.441, 12.161], [9.091, 7.376, 11.871], [9.051, 1.216, 9.831], [6.297, 3.078, 15.541], [8.546, 9.016, 5.408], [8.34, 4.178, 10.418], [6.987, 0.029, 8.76], [0.841, 7.789, 7.265], [8.214, 6.169, 5.638], [1.482, 3.083, 6.034], [3.198, 8.304, 10.656], [5.184, 1.235, 11.393], [6.249, 7.796, 6.327], [5.566, 3.624, 7.283], [1.924, 5.228, 9.463], [3.605, 8.029, 13.362], [1.083, 0.761, 10.182], [2.477, 4.132, 6.802], [10.492, 2.224, 7.977], [7.923, 5.147, 15.357], [5.636, 8.163, 11.307], [4.696, 10.45, 10.486], [1.334, 7.425, 12.287], [5.664, 2.043, 7.595], [4.088, 3.887, 6.654], [4.992, 8.235, 8.654], [0.917, 0.26, 11.738], [6.736, 4.058, 6.234], [0.333, 5.492, 9.781], [9.41, 3.754, 6.051], [3.637, 0.7, 21.44], [7.104, 0.694, 19.144], [2.224, 5.956, 21.924], [2.113, 5.856, 19.842], [5.184, 0.875, 18.812], [8.845, 2.458, 23.404], [8.847, 9.454, 23.405], [1.216, 2.642, 14.88], [1.109, 0.707, 21.639], [6.36, 4.208, 21.64], [0.787, 9.458, 23.451], [0.949, 9.574, 17.392], [10.141, 0.706, 23.032], [2.456, 2.457, 19.814], [1.366, 7.69, 18.06], [2.225, 9.456, 21.925], [6.979, 8.501, 17.568], [8.846, 5.958, 23.407], [6.284, 10.687, 15.499], [8.299, 4.345, 18.939], [10.788, 0.651, 16.075], [3.556, 0.633, 14.958], [10.234, 3.531, 19.024], [8.786, 10.477, 14.405], [2.226, 4.384, 14.906], [5.088, 4.404, 16.893], [8.888, 7.701, 21.447], [3.595, 9.454, 23.398], [8.889, 0.702, 21.448], [0.786, 2.458, 23.452], [2.929, 7.583, 19.357], [8.224, 0.622, 17.499], [0.23, 6.654, 16.415], [6.361, 0.709, 21.639], [3.635, 4.204, 21.441], [1.107, 4.206, 21.636], [4.888, 7.706, 23.026], [7.537, 6.108, 19.743], [7.477, 9.458, 21.932], [2.223, 2.458, 21.924], [2.662, 0.195, 17.398], [6.034, 2.457, 23.453], [9.562, 8.576, 17.088], [9.384, 7.045, 14.6], [0.13, 0.229, 18.746], [4.888, 0.706, 23.025], [10.141, 4.206, 23.03], [7.992, 9.58, 16.011], [2.48, 9.484, 19.784], [1.11, 7.706, 21.638], [6.362, 7.708, 21.641], [1.756, 4.134, 18.753], [4.888, 4.206, 23.025], [6.035, 5.956, 23.453], [7.133, 7.989, 15.095], [3.298, 0.762, 19.27], [8.638, 3.302, 17.029], [7.475, 2.458, 21.931], [3.593, 2.455, 23.395], [3.595, 5.958, 23.396], [0.788, 5.956, 23.451], [10.14, 7.706, 23.03], [1.473, 2.484, 17.485], [8.374, 7.705, 18.93], [3.637, 7.702, 21.44], [4.715, 7.591, 18.604], [7.665, 9.416, 19.84], [8.886, 4.205, 21.448], [7.476, 5.957, 21.933], [6.035, 9.459, 23.452], [10.065, 1.872, 17.842], [1.304, 5.049, 16.926], [7.092, 6.227, 13.195], [6.383, 4.038, 18.292], [7.044, 10.43, 13.232], [10.409, 6.545, 12.982], [6.203, 6.48, 11.653], [1.556, 8.18, 15.644], [3.721, 4.426, 18.271], [5.89, 6.207, 16.718], [5.195, 1.38, 14.819], [4.889, 4.215, 19.843], [3.642, 2.995, 15.916], [3.279, 7.642, 15.127], [4.541, 8.47, 16.163], [10.11, 4.913, 12.256], [8.808, 2.734, 14.517], [2.251, 10.036, 12.304], [3.191, 4.009, 13.216], [10.051, 1.401, 14.397], [2.348, 1.609, 15.998], [9.298, 6.109, 17.92], [7.776, 2.434, 19.761]]}, "run_times": ["melt and quench of 2 cells with the learned potential PET-MAD, 64 runs (165 atoms): 2,270 to 5,485 s each on 4 vCPUs (AMD EPYC, Intel Xeon).", "r²SCAN relaxation, 128 runs (165 atoms): 124 to 843 s each on 16 vCPUs (AMD EPYC, Intel Xeon).", "HSE06 single point, 4 runs (165 atoms): 485 to 1,230 s each on 16 vCPUs (AMD EPYC, Intel Xeon)."]}